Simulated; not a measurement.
{"formula": "BiGa2Al(BO3)4", "space_group": "C2", "property": "elastic stiffness", "method": {"name": "r²SCAN, from the stresses under strains of about 1% with the atoms relaxed, at 0 K", "program": "dft", "known_error": "In our tests of r²SCAN on semiconductors and insulators without moments, the bulk modulus was typically 6% from the measured one (167 crystals), and the shear modulus 4%, mostly too high (57)."}, "notes": ["The constants are the independent ones, in Voigt's notation, with x along a and y in the plane of a and b.", "The first three moduli are a polycrystal's, as Hill's means of Reuss's and Voigt's bounds, and they give the sound speeds and the Debye temperature. The hydrostatic bulk modulus is a single crystal's, in the limit of zero pressure. The minimum conductivity is Cahill's estimate of what vibrations alone would carry in the same solid fully disordered, at high temperature, and isn't the crystal's.", "An elastically stable crystal can still have unstable vibrations.", "The values leave out spin–orbit coupling.", "The remaining notes are on the crystal's structure and ground state.", "With spin–orbit coupling a gap in r²SCAN is usually too narrow, so it needn't be nearer the real one than the gap without."], "structure": {"cell": {"a": 7.351, "b": 9.45, "c": 6.007, "beta": 113.42}, "sites": [["Bi", "2a", 0, -0.0005, 0], ["Ga", "4c", 0.2248, 0.2219, 0.5557], ["Al", "2a", 0, 0.554, 0], ["B", "2b", 0, 0.4998, 0.5], ["B", "2b", 0, 0.9442, 0.5], ["B", "4c", 0.222, 0.2776, 0.0556], ["O", "2b", 0, 0.0896, 0.5], ["O", "2b", 0, 0.3535, 0.5], ["O", "4c", 0.0672, 0.5717, 0.3461], ["O", "4c", 0.0919, 0.8763, 0.3731], ["O", "4c", 0.1719, 0.2013, 0.2169], ["O", "4c", 0.1975, 0.421, 0.0286], ["O", "4c", 0.1999, 0.7031, 0.0842]], "relaxed_in": "r²SCAN", "starting_structure": "a calculated one from the Materials Project"}, "values": {"bulk_modulus_GPa": 194, "shear_modulus_GPa": 78.2, "young_modulus_GPa": 207, "poisson_ratio": 0.32, "elastically_stable": true, "elastic_constants_GPa": {"C11": 258, "C12": 178, "C13": 143, "C22": 378, "C23": 138, "C33": 281, "C44": 61.9, "C55": 99.9, "C66": 93.1, "C15": -30.1, "C25": -44.4, "C35": -38.6, "C46": -10.5}, "density_g_per_cm3": 5.3, "hydrostatic_bulk_modulus_GPa": 185, "bulk_modulus_bounds_GPa": [185, 204], "shear_modulus_bounds_GPa": [74.8, 81.5], "universal_anisotropy_index": 0.55, "bulk_over_shear_modulus": 2.49, "young_moduli_along_x_y_z_GPa": [148, 243, 192], "linear_compressibilities_along_x_y_z_per_TPa": [2.15, 1.05, 2.21], "longitudinal_sound_speed_km_per_s": 7.51, "transverse_sound_speed_km_per_s": 3.84, "mean_sound_speed_km_per_s": 4.3, "debye_temperature_K": 603, "minimum_lattice_thermal_conductivity_W_per_m_K": 1.9}, "ground_state": {"method": "r²SCAN", "program": "dft", "energy_above_hull_meV_per_atom": 8, "magnetic_order": "none"}, "notes_on_the_results": {"notes": ["The remaining notes are on the crystal's structure and ground state.", "Without spin–orbit coupling, a wide gap in r²SCAN of an oxide of Bi is typically within about 10% of the measured edge of absorption."]}, "run_times": {"this_property": ["r²SCAN relaxation in a fixed cell for the elastic constants, 9 runs (20 atoms, 96 k-points): from 12 s (2 steps) to 30 s (6 steps) on 16 vCPUs (AMD EPYC), summing to 3.4 min."]}}